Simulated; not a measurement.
{"formula": "CrFe3Ir12", "space_group": "P4/mmm", "property": "band gap", "method": {"name": "HSE06, without phonons or spin–orbit coupling", "program": "dft", "known_error": "In our tests HSE06 closed several narrow gaps, of up to 0.3 eV, and an optical one of 0.75 eV. A zero can also be false where the real crystal has a lower symmetry."}, "notes": ["The remaining notes are on the crystal's structure and ground state.", "r²SCAN puts the magnetic metals Cr, Fe and Co too low in energy beside many of their compounds, so one that has been made can seem unstable, most of all where that element is among its competing phases.", "r²SCAN can give a metal moments that are too large, or that the real one lacks, and can choose the wrong order."], "structure": {"cell": {"a": 3.81, "c": 15.198}, "sites": [["Cr", "1a", 0, 0, 0], ["Fe", "1b", 0, 0, 0.5], ["Fe", "2g", 0, 0, 0.2534], ["Ir", "1c", 0.5, 0.5, 0], ["Ir", "1d", 0.5, 0.5, 0.5], ["Ir", "2h", 0.5, 0.5, 0.2494], ["Ir", "4i", 0, 0.5, 0.1236], ["Ir", "4i", 0, 0.5, 0.375]], "relaxed_in": "r²SCAN", "starting_structure": "a calculated one from the Alexandria database"}, "values": {"band_gap_eV": 0.0}, "ground_state": {"method": "r²SCAN", "program": "dft", "energy_above_hull_meV_per_atom": 25, "band_gap_eV": 0.0, "band_gap_with_spin_orbit_eV": 0.0, "magnetic_order": "ferrimagnetic"}, "notes_on_the_results": {"notes": ["Neither spin has a gap at the Fermi level in HSE06."]}, "run_times": {"this_property": ["HSE06 single point with band energies (16 atoms, 98 k-points, bands at 12 k-points, spin-polarised): 81 s on 16 vCPUs (AMD EPYC).", "HSE06 single point (16 atoms, 98 k-points, spin-polarised): 77 s on 16 vCPUs (AMD EPYC).", "Together these used 42 vCPU-minutes."]}}